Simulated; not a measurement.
{"formula": "Sc2(CN2)3", "space_group": "R-3c", "property": "Seebeck coefficient against doping and temperature", "of": {"carriers": "holes"}, "method": {"name": "Boltzmann equation at a constant relaxation time, on HSE06's bands with spin–orbit coupling, as our own script fitted them to its levels and r²SCAN's", "program": "The DFT code and BoltzTraP2 26.3.1", "known_error": "In our only tests with gaps over 1 eV in r²SCAN, on three oxides and TiCoSb, whose gaps reach 2.2 eV, it fell short of all 14 measured coefficients, typically by a third. Our checks add no k-points between the lines that a note describes, so a value can occasionally be off by several times what they show, above all where many bands cross near an edge, as in a supercell."}, "notes": ["Each mass is that of one parabolic band with as many holes and the same conductivity or Seebeck coefficient.", "The values without an axis are for grains of all orientations side by side.", "While one sign of carrier conducts, the coefficient depends on how the relaxation time changes with energy, and not on its length. The second set of values has scattering in proportion to the density of states, which in doped crystals missed measurements by more, nearly always falling short, and sometimes had the wrong sign.", "Doping only moves the Fermi level in the static crystal's bands, which is crude at 10²¹ per cm³. Phonon drag and polarons are left out, and whether the crystal can be so doped or so heated isn't calculated.", "The remaining notes are on the crystal's structure and ground state.", "The gap in r²SCAN is typically 20 to 30% too narrow, by our tests."], "caution": "Some of these results are doubtful; see the notes after them.", "structure": {"cell": {"a": 5.958, "c": 28.96}, "sites": [["Sc", "12c", 0, 0, 0.1649], ["C", "18e", 0.3026, 0, 0.25], ["N", "36f", 0.0011, 0.4021, 0.957]], "relaxed_in": "r²SCAN", "starting_structure": "a calculated one from the Materials Project"}, "values": {"net_doping_per_cm3": [1e+18, 1e+19, 1e+20, 1e+21], "seebeck_coefficient_microvolt_per_K": {"300 K": [783, 585, 386, 189], "600 K": [832, 634, 436, 236], "900 K": [857, 658, 460, 260]}, "seebeck_coefficient_with_scattering_by_density_of_states_microvolt_per_K": {"300 K": [770, 571, 373, 179], "600 K": [831, 632, 434, 236], "900 K": [858, 660, 462, 263]}, "seebeck_coefficient_by_axis_microvolt_per_K": {"a": {"300 K": [808, 610, 412, 212], "600 K": [849, 651, 452, 252], "900 K": [873, 675, 476, 277]}, "c": {"300 K": [769, 571, 372, 175], "600 K": [820, 622, 423, 224], "900 K": [844, 645, 446, 247]}}, "conductivity_over_relaxation_time_1e18_per_ohm_m_s": {"300 K": [0.012, 0.12, 1.1, 11], "600 K": [0.0088, 0.088, 0.88, 8.4], "900 K": [0.0072, 0.072, 0.71, 6.9]}, "conductivity_over_relaxation_time_by_axis_1e18_per_ohm_m_s": {"a": {"300 K": [0.0061, 0.061, 0.61, 6.2], "600 K": [0.0056, 0.056, 0.55, 5.5], "900 K": [0.0049, 0.049, 0.49, 4.8]}, "c": {"300 K": [0.022, 0.22, 2.2, 20], "600 K": [0.015, 0.15, 1.5, 14], "900 K": [0.012, 0.12, 1.2, 11]}}, "fermi_level_below_the_valence_band_top_eV": {"300 K": [-0.18, -0.12, -0.06, 0.0], "600 K": [-0.41, -0.29, -0.17, -0.05], "900 K": [-0.65, -0.47, -0.29, -0.11]}, "conductivity_mass_in_electron_masses": {"300 K": [2.4, 2.4, 2.5, 2.6], "600 K": [3.2, 3.2, 3.2, 3.3], "900 K": [3.9, 3.9, 3.9, 4.1]}, "seebeck_mass_in_electron_masses": {"300 K": [9.4, 9.4, 9.3, 8.7], "600 K": [6.9, 6.9, 6.9, 6.5], "900 K": [5.6, 5.6, 5.5, 5.3]}, "highest_power_factor_over_relaxation_time_1e10_W_per_m_K2_s": {"300 K": 39, "600 K": 47, "900 K": 47}, "doping_at_that_power_factor_per_cm3": {"300 K": 1e+21, "600 K": 1e+21, "900 K": 1e+21}, "seebeck_coefficient_at_that_power_factor_microvolt_per_K": {"300 K": 189, "600 K": 236, "900 K": 260}, "gap_of_these_bands_eV": 4.66}, "ground_state": {"method": "r²SCAN", "program": "dft", "energy_above_hull_meV_per_atom": 0, "magnetic_order": "none"}, "notes_on_the_results": {"notes": ["The bands are r²SCAN's, corrected by a fit to HSE06's own levels at 34 k-points. Near the edges the fit misses a point that is left out of it by about 2 meV, on average.", "The bands have a gap of 4.66 eV, against a gap of 3.69 eV in r²SCAN with spin–orbit coupling.", "Within 0.3 eV of their top, the valence bands have maxima at the zone-boundary point k = (0, 0.5, 1) (one valley), at a point near k = (0, 0, 0.79) (2 valleys, 0.01 eV lower) and at the zone-boundary point k = (0, 0.5, 1) (3 valleys, 0.14 eV lower). Here k is in the reciprocal axes of the conventional cell. Valleys with a barrier of under 15 meV between them count as one. Where two bands cross, the interpolation can make the crossing look like a valley.", "The sums count the calculated bands' states within 1.2 eV of the band edges, with BoltzTraP2's limit on the Fermi function's argument (fd._FD_XMAX) set to 60. For the second set, our script finds the mean squared velocity at each energy in bins of 0.005 meV, on up to eight randomly shifted k-meshes.", "BoltzTraP2 interpolated the bands from 760 k-points that symmetry leaves distinct, and misses further points near the edges by about 1 meV. The crystal's lattice planes lie up to 9.7 Å apart, so each k-point near a band edge was put on a line of 16 across the zone, at right angles to those planes. As a check, the sums were repeated with lines of half as many, and with a Fourier series that is smoother from one line to the next, each time with other random shifts. That changes the given tables of Seebeck coefficients and conductivities by 1% or less, with a coefficient's size taken as at least 86 μV/K and at most 500.", "The highest power factor is sought among the dopings of 10¹⁷ to 10²¹ per cm³ that give the coefficient the carriers' own sign, and leave the Fermi level within 0.5 eV of the gap. At 300, 600 and 900 K it is still rising at one of those limits."]}, "run_times": {"this_property": ["r²SCAN+SOC single point with band energies, 13 runs (22 atoms, 32 k-points): from 8 s (bands at 4 k-points) to 4.1 min (bands at 88 k-points) on 16 vCPUs, summing to 15 min.", "Gaussian-process model of a hybrid's correction to the bands, 3 runs: 1 to 2 s each on 4 vCPUs (AMD EPYC), summing to 5 s.", "HSE06+SOC single point with band energies, 2 runs (22 atoms, 16 k-points, light settings): 2.9 min (bands at 12 k-points) and 3.6 min (bands at 18 k-points) on 16 vCPUs (AMD EPYC).", "BoltzTraP2, band interpolation and Boltzmann transport, 3 runs (22 atoms, 19 bands): from 29 s (760 irreducible k-points) to 36 s (660 irreducible k-points) on 4 vCPUs (AMD EPYC), summing to 94 s.", "BoltzTraP2, band interpolation and search for valleys (22 atoms, 19 bands, 240 irreducible k-points): 5 s on 4 vCPUs (AMD EPYC).", "Together these used 5.8 vCPU-hours."]}}